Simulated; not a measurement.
{"formula": "Ce2Co4GeP3", "space_group": "P-4m2", "property": "Bader charges", "method": {"name": "r²SCAN, with Bader's analysis of the density", "program": "our DFT code", "known_error": "In our tests on over 100 crystals, our DFT code's and VASP's mean charges of an element differed by 0.01 e in the median, and by about 0.3 e at most, in perchlorates, where our DFT code's match a calculation with all the electrons."}, "notes": ["Sites are numbered by element in the order of the structure's list, and are given only where an element's atoms differ by 0.05 e or more.", "A Bader charge is not an oxidation state: in a salt it's usually smaller, and in an alloy it also counts how the atoms share the space.", "Our own script averages the atoms' charges, and gives any maximum of the density on a bond between two like atoms of a non-metal or metalloid to those atoms.", "Electrons between the atoms, as in an electride, count as an atom's unless the density has a maximum there.", "The remaining notes are on the crystal's structure and ground state.", "r²SCAN leaves the 4f electron of trivalent Ce at the Fermi level, which can make an insulator a metal. A partly filled 4f shell has several states in r²SCAN, and a calculation can end in one that is up to 0.1 eV per atom above the lowest. r²SCAN puts the magnetic metals Cr, Fe and Co too low in energy beside many of their compounds, so one that has been made can seem unstable, most of all where that element is among its competing phases.", "r²SCAN can give a metal moments that are too large, or that the real one lacks, and can choose the wrong order."], "caution": "The crystal's structure or ground state is in some doubt; see the notes after the results.", "values": {"mean_charges_e": {"Ce": 1.52, "Co": -0.13, "Ge": -0.04, "P": -0.83}, "charges_of_unlike_sites_e": {"Co1": 0.01, "Co2": 0.02, "Co3": -0.27, "P1": -0.67, "P2": -0.9}, "mean_basin_volumes_Å3": {"Ce": 17.8, "Co": 11.8, "Ge": 14.2, "P": 16.1}}, "structure": {"cell": {"a": 3.989, "c": 9.147}, "sites": [["Ce", "2g", 0, 0.5, 0.2442], ["Co", "1a", 0, 0, 0], ["Co", "1b", 0.5, 0.5, 0], ["Co", "2g", 0, 0.5, 0.6242], ["Ge", "1c", 0.5, 0.5, 0.5], ["P", "1d", 0, 0, 0.5], ["P", "2g", 0, 0.5, 0.871]], "relaxed_in": "r²SCAN", "starting_structure": "a calculated one from the Alexandria database"}, "ground_state": {"method": "r²SCAN", "program": "our DFT code", "energy_above_hull_meV_per_atom": 16, "magnetic_order": "ferromagnetic", "kind_of_order_is_decided_in_this_method": false}, "notes_on_the_results": {"notes": ["The remaining notes are on the crystal's structure and ground state.", "The magnetic order is undecided, since the lowest states are too close to rank with confidence."]}, "run_times": {"this_property": ["Our DFT code, r²SCAN single point with Bader charges (10 atoms, 784 k-points, spin-polarised): 76 s on 16 vCPUs (AMD EPYC)."]}}